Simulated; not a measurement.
{"formula": "Ba4O3", "space_group": "P-43m", "property": "point defect", "of": {"defect": "O vacancy"}, "method": {"name": "DD-RSH-CAM supercell at one k-point, with the atoms held where r²SCAN+rVV10 left them after a search in PBEsol, and corrected for its size", "program": "VASP 6.6.1, with our DFT code for the band gap and the permittivities, our DFT code for the step to the valence-band top, and pydefect 0.10.1 for the correction", "known_error": "Seven anion vacancies' levels were 0.2 eV from measured ones on average. Any check of this hybrid's levels against measurement, here or in the notes, used r²SCAN's step from the supercell's highest filled level to the valence-band top. None was repeated with the hybrid's own step, which is used here. That step is calculated in our DFT code, and is taken to be the same in VASP."}, "notes": ["Charges from +2 to −2 were calculated, in a supercell of 56 atoms whose images lie 12.1 Å apart. There, at one mean-value k-point, away from Γ, VASP relaxed eleven defect structures with PBEsol, and then, with r²SCAN+rVV10, the best at each charge that the defect held. A relaxation stops, often at its first step in the second functional, once it is predicted to gain under 4 meV more in the first or 8 meV in the second, and that gain is counted. One that runs out of steps may have up to 50 meV left. The size correction (after Kumagai and Oba) uses a static permittivity of 18.0, from our DFT code's perturbation theory with r²SCAN. That functional gives this crystal a direct gap of only 0.55 eV, so the permittivity is a rough one, from a coarse k-mesh that avoids the points of high symmetry.", "Each charge's spin was chosen at a k-point that splits degenerate levels, and in PBEsol unless another came close there, so a higher one may be the true one.", "In our tests on nine oxides of Zn, Cd or main-group metals, DD-RSH-CAM's gap was always wider than the measured one, by 0.7 eV on average. So this gap may be too wide, and levels may lie nearer one edge or both than is given."], "caution": "Some of these results are doubtful; see the notes after them.", "values": {"host_band_gap_eV": 0.44, "stable_charges": [0, -1], "transition_levels": [{"charges": "0/-1", "above_valence_band_eV": 0.29, "below_conduction_band_eV": 0.14}]}, "structure": {"cell": {"a": 6.029}, "sites": [["Ba", "4e", 0.2673, 0.2673, 0.2673], ["O", "3c", 0, 0.5, 0.5]], "relaxed_in": "r²SCAN+rVV10", "starting_structure": "a calculated one from the Alexandria database"}, "ground_state": {"method": "r²SCAN+rVV10", "program": "our DFT code", "energy_above_hull_meV_per_atom": 123, "magnetic_order": "none"}, "notes_on_the_results": {"notes": ["Those differ slightly, which adds to the error of any difference between the runs, and can by itself fail a check.", "VASP then ran DD-RSH-CAM on four of the defect's structures and on the perfect cell, with the atoms held. Those are the states that were stable in r²SCAN or might become so, and the hybrid hasn't tested any other charge. The valence-band top is the perfect cell's highest level, moved by DD-RSH-CAM's own step from its k-point to the true top, and the gap of 0.4 eV is DD-RSH-CAM's by our DFT code. The step from the perfect cell's highest filled level to the valence-band top is 0.29 eV, by two DD-RSH-CAM runs in our DFT code on r²SCAN+rVV10's structures: the perfect supercell at its one k-point, and the crystal's own cell on a k-mesh. Having only one k-point shifts that level, usually downwards through the exact exchange, and counting the step from it cancels that error. DD-RSH-CAM's share of exact exchange falls from 100% at short range to 6% at long range, which is the inverse of the crystal's electronic permittivity, and is half way between at 0.5 Å.", "As the Fermi level rises through the gap, the defect's charge goes from 0 to −1. (0/−1) lies 0.29 eV above the valence-band top and 0.14 eV below the conduction-band bottom. No positive state was found to be stable in the gap (though the crossing (+2/0) lies only 0.10 eV inside the valence band).", "Counting from the valence-band top, the study from r²SCAN+rVV10's energies, in HSE06's gap of 0.5 eV, has (0/−1) at 0.30 eV. That puts (0/−1) 0.15 eV below HSE06's conduction-band bottom. That study's figures are by VASP.", "At a charge of 0, with two unpaired electrons and 57% of the atoms' spin on four Ba, its 4 nearest Ba (at first 2.56 Å away) move about 0.2 Å outwards. At a charge of −1, with one unpaired electron and 33% of the atoms' spin on three Ba, its 4 nearest Ba (at first 2.56 Å away) move about 0.25 Å outwards.", "In r²SCAN another spin lay about as low at a charge of 0. The hybrid wasn't run with that spin, so such a charge may be more stable than it seems here.", "The remaining notes are on the crystal's structure and ground state.", "Another structure of this formula, one from Alexandria in space group R-3m, lies 79 meV per atom below the crystal.", "In r²SCAN+rVV10, a gap as narrow as this crystal's is often half the real one, or less."]}, "run_times": {"this_property": ["Our DFT code, r²SCAN DFPT permittivity and Born charges with their ground state (7 atoms, 256 k-points, 11×11×11 k-mesh for the density and further k-points of its own for the field's response): 38 s on 16 vCPUs (AMD EPYC).", "Our DFT code, RPA@r²SCAN dielectric matrix at one q-point with its ground state (7 atoms, 4 k-points, 914 empty bands, 150 eV screening cutoff): 15 s on 16 vCPUs (Intel Xeon).", "Our DFT code, DD-RSH-CAM single point (7 atoms, 5×5×5 k-mesh): 27 s on 16 vCPUs (Intel Xeon).", "Our DFT code, DD-RSH-CAM's screened stand-in single point with band energies (7 atoms, 5×5×5 k-mesh, bands at 3 k-points): 2.2 min on 16 vCPUs (Intel Xeon).", "Our DFT code, r²SCAN single point, 2 runs (7 atoms): 7 s (54 k-points) and 9 s (256 k-points) on 4 vCPUs (AMD EPYC).", "Our DFT code, r²SCAN single point with band energies, 3 runs (7 atoms, 5×5×5 k-mesh): from 8 s (bands at 10 k-points) to 16 s (bands at 28 k-points) on 4 vCPUs (AMD EPYC), summing to 38 s.", "Our DFT code, HSE06 single point with band energies (7 atoms, 5×5×5 k-mesh, bands at 3 k-points): 62 s on 16 vCPUs (Intel Xeon).", "Our DFT code, r²SCAN single point with band energies (7 atoms, 5×5×5 k-mesh, bands at 4 k-points): 5 s on 4 vCPUs (Intel Xeon).", "Our DFT code, r²SCAN DFPT permittivity and Born charges with their ground state (7 atoms, 54 k-points): 60 s on 4 vCPUs (Intel Xeon).", "Our DFT code, r²SCAN DFPT Γ-point phonons with their ground state (7 atoms, 54 k-points): 5.2 min on 4 vCPUs (Intel Xeon).", "pydefect, finite-size charge corrections, 15 runs: 2 to 3 s each on 4 vCPUs (AMD EPYC), summing to 33 s.", "Our DFT code, DD-RSH-CAM single point of the perfect supercell for the step to the valence-band top (56 atoms, 1 k-point): 37 s on 16 vCPUs (Intel Xeon).", "Our DFT code, DD-RSH-CAM single point with band edges for the step to the valence-band top (7 atoms, 64 k-points): 37 s on 16 vCPUs (Intel Xeon).", "Its runs, timed or not, include those on the perfect crystal, and the semilocal search for the defect's structures."]}}